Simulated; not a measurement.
{"formula": "NiRh2Pt6", "space_group": "C2/m", "property": "magnetic ground state among collinear orders", "method": {"name": "r²SCAN", "program": "dft", "known_error": "On metals of V to Ni other than oxides and halides in our tests, it told rightly whether a magnet has a net moment or is an antiferromagnet in 82 of 96, made strong magnets' net moments 14% too large on average, and gave moments to 13 of 22 that have no magnetic order. Its competing phases and elements may have used any of our builds. Put on one zero, their energies agreed within 0.13 meV per atom in nine of ten, but about one magnetic run in fifty ended in another state."}, "notes": ["The moments are spins alone, and a site's is that within a sphere whose radius is about 0.4 of its atom's shortest bond.", "A label such as Pt1 counts that element's sites, in the structure's order.", "The values with spin–orbit coupling rest on a further run, with no atom moved and the spins started along c. All the others leave it out.", "Plain r²SCAN's moments in the antiferromagnetic metals that we tested were about right where the measured ones are large, but 1 to 2 μB too high where those are about 2 μB or less. Plain r²SCAN also gives moments, small or large, to many metals that have no magnetic order.", "The magnetic orders were compared without spin–orbit coupling, which is strong on Rh, and can change which is lowest."], "caution": "Some of these results are doubtful; see the notes after them.", "values": {"magnetic_order": "antiferromagnetic", "kind_of_order_is_decided_in_this_method": true, "net_moment_μB_per_formula_unit": 0.0, "site_moments_μB": {"Ni": [1.24, -1.24], "Rh": [1.01, -1.01], "Pt1": [0.26, -0.26], "Pt2": [0.22, -0.22], "Pt3": [0.27, -0.27]}, "with_spin_orbit": {"sizes_of_spin_moments_μB": {"Ni": 1.21, "Rh": 0.9, "Pt": 0.21}}, "without_it_on_the_same_k_points": {"sizes_of_spin_moments_μB": {"Ni": 1.24, "Rh": 0.99, "Pt": 0.26}}, "list_of_orders": [{"order": "parallel spins", "energy_meV_per_magnetic_atom": 0}, {"order": "the ground state's order (spins opposed in none of the Rh–Rh pairs at 2.71 Å, none of the Ni–Ni pairs at 2.75 Å, none of the Ni–Rh pairs at 2.77 Å and all at 6.70 Å)", "energy_meV_per_magnetic_atom": 1.0}, {"order": "spins opposed in none of the Rh–Rh pairs at 2.71 Å, none of the Ni–Ni pairs at 2.75 Å, half of the Ni–Rh pairs at 2.77 Å and none at 6.70 Å (0.5 to 0.9 μB on Rh)", "energy_meV_per_magnetic_atom": 32}, {"order": "spins opposed in all of the Rh–Rh pairs at 2.71 Å, none of the Ni–Ni pairs at 2.75 Å, none of the Ni–Rh pairs at 2.77 Å and none at 6.70 Å (0.2 μB on Rh)", "energy_meV_per_magnetic_atom": 41}]}, "structure": {"cell": {"a": 14.223, "b": 2.75, "c": 8.233, "beta": 124.9}, "sites": [["Ni", "2a", 0, 0, 0], ["Rh", "4i", 0.331, 0, 0.6643], ["Pt", "4i", 0.003, 0, 0.3267], ["Pt", "4i", 0.3323, 0, 0.3331], ["Pt", "4i", 0.3402, 0, 0.9971]], "relaxed_in": "r²SCAN", "starting_structure": "a calculated one from the Alexandria database"}, "ground_state": {"method": "r²SCAN", "program": "dft", "energy_above_hull_meV_per_atom": 24}, "notes_on_the_results": {"notes": ["By their coarse meshes of k-points, the list's energies can be several meV off.", "Spins are parallel out to 5.55 Å, and opposed in all of the Ni–Rh pairs at 6.69 Å and in all of the Rh–Rh pairs at 6.73 Å.", "This is the lowest state found from 16 collinear starts. The list's distances and energies, per Ni or Rh atom, are from rougher runs with fewer k-points, on the structure relaxed from parallel spins. With the two compared states relaxed and with the full k-points, this state lies 6.8 meV per Ni or Rh atom below parallel spins. The list leaves out further states, from +41 up."]}}